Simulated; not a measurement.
{"formula": "MnCoIrSn", "space_group": "F-43m", "property": "magnetic ground state among collinear orders", "method": {"name": "r²SCAN", "program": "dft", "known_error": "On metals of V to Ni other than oxides and halides in our tests, it told rightly whether a magnet has a net moment or is an antiferromagnet in 82 of 96, made strong magnets' net moments 14% too large on average, and gave moments to 13 of 22 that have no magnetic order. Its competing phases and elements may have used any of our builds. Put on one zero, their energies agreed within 0.13 meV per atom in nine of ten, but about one magnetic run in fifty ended in another state."}, "notes": ["The moments are spins alone, and a site's is that within a sphere whose radius is about 0.4 of its atom's shortest bond.", "The values with spin–orbit coupling rest on a further run, with no atom moved and the spins started along c. All the others leave it out.", "The polarisation is averaged over about 0.1 eV.", "Moments that are too large can reverse the polarisation's sign, as they do in iron.", "r²SCAN puts the magnetic metals Cr, Fe and Co too low in energy beside many of their compounds, so one that has been made can seem unstable, most of all where that element is among its competing phases.", "In our tests r²SCAN made most magnetic metals' net moments too large, a few by over half. A weak moment can be several times too large, and even a large one may not be real."], "caution": "Some of these results are doubtful; see the notes after them.", "structure": {"cell": {"a": 6.164}, "sites": [["Mn", "4a", 0, 0, 0], ["Co", "4c", 0.25, 0.25, 0.25], ["Ir", "4d", 0.75, 0.75, 0.75], ["Sn", "4b", 0.5, 0.5, 0.5]], "relaxed_in": "r²SCAN", "starting_structure": "a calculated one from the Open Quantum Materials Database"}, "values": {"magnetic_order": "ferromagnetic", "kind_of_order_is_decided_in_this_method": true, "net_moment_μB_per_formula_unit": 5.12, "magnetisation_T": 1.02, "site_moments_μB": {"Mn": 3.68, "Co": 1.48, "Ir": 0.19, "Sn": -0.04}, "spin_polarisation_at_fermi_level_percent": 53, "with_spin_orbit": {"sizes_of_spin_moments_μB": {"Mn": 3.67, "Co": 1.48, "Ir": 0.18}, "net_spin_moment_μB_per_formula_unit": 5.11}, "without_it_on_the_same_k_points": {"sizes_of_spin_moments_μB": {"Mn": 3.68, "Co": 1.47, "Ir": 0.19}, "net_spin_moment_μB_per_formula_unit": 5.11}, "list_of_orders": [{"order": "parallel spins", "energy_meV_per_magnetic_atom": 0}, {"order": "spins opposed in 1/4 of the Co–Mn pairs at 2.67 Å, none of the Mn–Mn pairs at 4.36 Å and half of the Co–Co pairs at 4.36 Å", "energy_meV_per_magnetic_atom": 70}, {"order": "spins opposed in 1/4 of the Co–Mn pairs at 2.67 Å, half of the Mn–Mn pairs at 4.36 Å and none of the Co–Co pairs at 4.36 Å", "energy_meV_per_magnetic_atom": 108}, {"order": "Co opposed to Mn (spins opposed in all of the Co–Mn pairs at 2.67 Å, none of the Mn–Mn pairs at 4.36 Å and none of the Co–Co pairs at 4.36 Å)", "energy_meV_per_magnetic_atom": 330}]}, "ground_state": {"method": "r²SCAN", "program": "dft", "energy_above_hull_meV_per_atom": 6}, "notes_on_the_results": {"notes": ["By their coarse meshes of k-points, the list's energies can be several meV off.", "This is the lowest state found from nine collinear starts. The list's distances and energies, per Mn or Co atom, are from rougher runs with fewer k-points, on the structure relaxed from parallel spins. With the two compared states relaxed and with the full k-points, the best other state of short period (spins opposed in half of the Co–Mn pairs at 2.67 Å, 2/3 of Mn–Mn at 4.36 Å and 2/3 of Co–Co at 4.36 Å) lies 145 meV per Mn or Co atom higher. An order that turns over less often, as with two layers up and two down, or unevenly, as with one spin in four, lies closer to parallel spins, at +64 meV per Mn or Co atom with the full k-points, but isn't counted as the best other state. At least one more order whose period is longer than the shortest in its direction lies closer too, and isn't counted either. The list leaves out further states, from +120 up."]}}